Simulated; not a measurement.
{"formula": "As2S3", "space_group": "P2_1/c", "property": "electric field gradients and quadrupole couplings", "method": {"name": "r²SCAN+rVV10", "program": "dft", "known_error": "In our tests on 74 crystals, 83 quadrupole couplings of various elements lay typically 10% from the measured ones, and within 25% four times in five, though small ones can be far off."}, "notes": ["The gradients are for atoms at rest. Vzz is the tensor's principal value of largest size. A coupling is the size of eQVzz/h, for the isotope's tabulated quadrupole moment Q (Stone, IAEA, INDC(NDS)-0833, 2021). A site's number counts its element's sites in the structure's order.", "The remaining notes are on the crystal's structure and ground state.", "The gap in r²SCAN+rVV10 is typically 20 to 30% too narrow, by our tests."], "values": {"sites": {"As1": {"Vzz_1e21_V_per_m2": -18.0, "asymmetry": 0.16, "Vzz_axis": "at 62° to its shortest bond (to S)", "isotope": "75As", "quadrupole_coupling_size_MHz": 135, "highest_NQR_line_MHz": 67.9}, "As2": {"Vzz_1e21_V_per_m2": -18.5, "asymmetry": 0.09, "Vzz_axis": "at 51° to its shortest bond (to S)", "isotope": "75As", "quadrupole_coupling_size_MHz": 139, "highest_NQR_line_MHz": 69.7}, "S1": {"Vzz_1e21_V_per_m2": -17.9, "asymmetry": 0.43, "isotope": "33S", "quadrupole_coupling_size_MHz": 30.0, "highest_NQR_line_MHz": 15.4}, "S2": {"Vzz_1e21_V_per_m2": -17.9, "asymmetry": 0.56, "isotope": "33S", "quadrupole_coupling_size_MHz": 30.0, "highest_NQR_line_MHz": 15.8}, "S3": {"Vzz_1e21_V_per_m2": -18.1, "asymmetry": 0.64, "isotope": "33S", "quadrupole_coupling_size_MHz": 30.4, "highest_NQR_line_MHz": 16.2}}}, "structure": {"cell": {"a": 4.28, "b": 9.634, "c": 12.196, "beta": 110.06}, "sites": [["As", "4e", 0.0988, 0.3074, 0.2342], ["As", "4e", 0.3759, 0.179, 0.0129], ["S", "4e", 0.0572, 0.706, 0.1224], ["S", "4e", 0.1669, 0.1027, 0.1516], ["S", "4e", 0.3868, 0.6222, 0.9006]], "relaxed_in": "r²SCAN+rVV10", "starting_structure": "a measured one from the Crystallography Open Database"}, "measured": ["The measured highest quadrupole resonance of its As atoms is 71.94 MHz, the higher of two lines of ⁷⁵As, at room temperature, by spin-echo nuclear quadrupole resonance, on a coarse powder (Lehmann-Horn et al., Geophysical Research Letters, 2014)."], "ground_state": {"method": "r²SCAN+rVV10", "program": "dft", "energy_above_hull_meV_per_atom": 0, "magnetic_order": "none"}, "notes_on_the_results": {"notes": ["By Löwdin's projections, As1's p orbital along the axis of Vzz holds 1.13 electrons, and the two across it 0.81 each on average; As2's p orbital along the axis of Vzz holds 1.13 electrons, and the two across it 0.81 each on average. These counts move charge from anions to cations, so they compare only between sites with like neighbours, and to about 0.03 electron. They can explain a change of tens of percent in a gradient, but no smaller one."]}, "run_times": {"this_property": ["r²SCAN+rVV10 single point with electric field gradients (20 atoms, 84 k-points): 9 s on 16 vCPUs (AMD EPYC).", "r²SCAN+rVV10 single point (20 atoms, 84 k-points): 11 s on 16 vCPUs (AMD EPYC).", "Together these used 5.3 vCPU-minutes."]}}